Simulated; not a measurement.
{"step": "CHCHCHCH* + O* → CHCHCHC* + OH*", "face": "Mo(110)", "about": "Part of a network of reactions for the thermal atomic layer deposition of Mo on itself. The slab was cut from the crystal at rev-vdW-DF2's lattice (a = 3.149 Å), and is 6.7 Å thick, with its lowest 50% of atoms held. In rev-vdW-DF2's tests of this slab with Cl, CO and an adatom, a finer k-mesh than the energies' moved an energy of adsorption by up to 0.03 eV (1.5%), a wider cell (where the site was the same) by 0.02 eV (0.8%), and more held layers by 0.02 eV (0.9%), where the percentages are of those energies' mean size. ", "method": "Plane-wave PAW DFT in our DFT code. rev-vdW-DF2 made the structures and vibrations, from starts that learned potentials proposed, and r²SCAN+rVV10, optB88-vdW and RPBE are single points on those structures. optB88-vdW is close kin to rev-vdW-DF2, so their agreement shows little, and RPBE has no dispersion, so it binds large fragments too weakly. A star marks what is adsorbed. Each fragment is alone in its cell on a clean face, where a film that grows is crowded and rough. Energies are electronic, with no zero-point energy unless they say so. The slab is Mo64, with its lowest 32 atoms held, in a cell of 1.12 nm² by 22.5 Å, with a dipole correction. Its k-mesh is 2×2 shifted for structures and 3×3 for energies, which are extrapolated from a Gaussian smearing of 0.2 eV. Each energy had a search for lower electronic states. rev-vdW-DF2's also tested for a magnet, and the other methods have spin only where it found one. Wavenumbers are with the slab held still, so by the reduced mass the stretch of a bond to one of its atoms is too low, by up to about half where that atom is much the lighter. Reactants and products are each at their lowest found, and apart, from runs that aren't among those timed here. Atoms count as bonded within 1.22 times the sum of their covalent radii plus 0.1 Å, and hollows of different stacking aren't told apart.", "search": "The learned potential PET-MAD began 18 scans and 40 guesses with the bonds half made, and refined the lowest, which it also tried at 24 other places. Another learned potential climbed from 32 copies of the lowest tops. DFT tried 2 of the lowest paths, and a lower one may exist. Moves between sites and conformers are taken to be faster than the step. One calculator jumped between all these structures, which is the likely cause of any warning on its trajectory's energy.", "known_errors": ["Against 15 barriers of small molecules on Ru, Rh, Ir and NiAl, derived from measurements (three are those of functionals that match molecular beams, one of them RPBE), the mean absolute error was 0.41 eV (46% of the mean size) in rev-vdW-DF2, 0.50 (55%) in r²SCAN+rVV10, 0.35 (39%) in optB88-vdW and 0.16 (18%) in RPBE. On average rev-vdW-DF2 put the 7 from the gas 0.56 eV (77%) too low, the 5 splittings on the surface 0.29 eV (31%) too low and the 3 recombinations 0.28 eV (22%) too high. In rev-vdW-DF2, 29 differences between them of over 0.2 eV (0.87 on average) were 58% off, and 86% had the right sign. So rev-vdW-DF2 missed our pass mark (0.2 eV and 25%, with differences under 50% off and 85% right in sign). RPBE met it. Trends between faces are barely tested. No measured case had a halogen, a precursor or a large ligand, or was on Mo or a silicide.", "A random 162 steps were searched again on PET-MAD alone, about three times as hard and from another seed. In rev-vdW-DF2 its top was over 0.1 eV lower (about 14% of a typical barrier) in 24, and that much higher in 11. Only 10 of the lower ones were converged saddles that lead to the products, and those were at most 0.5 eV lower.", "As a test of the program alone, VASP made r²SCAN+rVV10 single points on the same structures for 1099 steps of smaller fragments without spin. Its barriers differed from our DFT code's by a mean 0.004 eV (0.6% of their mean size), and by at most 0.03."], "outcome": "The top is a saddle that was converged on DFT's forces, with a negative curvature along its mode. DFT relaxations from its two sides gave the structures before and after it. Those could stop at 0.05 eV/Å, so either may be a shelf and no true minimum.", "top_above_the_reactants_eV": {"rev-vdW-DF2": 1.25, "r²SCAN+rVV10": 1.32, "optB88-vdW": 1.3, "RPBE": 1.28, "range": "0.07 eV, 5% of their mean size (0.07 eV without RPBE)"}, "reaction_energy_eV": {"rev-vdW-DF2": 0.76, "r²SCAN+rVV10": 0.75, "optB88-vdW": 0.75, "RPBE": 0.75, "range": "0.01 eV, 1% of their mean size (0.01 eV without RPBE)", "signs": "agree"}, "rates": {"about": "By transition-state theory, at kT/h over the highest in free energy of the top and the two sides, with no tunnelling, diffusion or count of equivalent paths. Where two fragments meet, a constant is per site, and is to be multiplied by both coverages. The adsorbate's atoms vibrate harmonically on a rigid slab, with imaginary modes and those under 50 cm⁻¹ raised to that, which understates the entropy of what is loosely bound.", "°C": [200, 300, 400], "forward": {"rev-vdW-DF2_zero_point_change_to_the_top_eV": -0.1, "rev-vdW-DF2_prefactor_over_the_top_at_300_°C_per_s": "7.4e+12", "log10_rate_constant_per_s": {"rev-vdW-DF2": [0.5, 2.7, 4.3], "r²SCAN+rVV10": [-0.1, 2.2, 3.8], "optB88-vdW": [0.1, 2.3, 3.9], "RPBE": [0.3, 2.5, 4.1], "range": [0.6, 0.5, 0.5], "range_without_RPBE": [0.6, 0.5, 0.5]}}, "backward": {"rev-vdW-DF2_zero_point_change_to_the_top_eV": -0.13, "rev-vdW-DF2_prefactor_over_the_top_at_300_°C_per_s": "4.6e+12", "log10_rate_constant_per_s": {"rev-vdW-DF2": [8.8, 9.5, 9.9], "r²SCAN+rVV10": [8.0, 8.8, 9.4], "optB88-vdW": [8.2, 9.0, 9.5], "RPBE": [8.4, 9.2, 9.7], "range": [0.8, 0.7, 0.5], "range_without_RPBE": [0.8, 0.7, 0.5]}}}, "in_rev-vdW-DF2": {"apart": {"CHCHCHCH*": "C to 3 Mo (×2); H to 1 Mo; C to 1 Mo; C to 2 Mo", "O*": "O to 3 Mo", "CHCHCHC*": "C to 3 Mo (×2); C to 1 Mo (×2); H to 1 Mo", "OH*": "O to 3 Mo"}, "along_the_path": {"before": {"eV_against_the_top_on_the_structures_mesh": -1.18, "parting_C7–H8_Å": 1.12, "forming_H8–O9_Å": 2.43, "bonded": "C to 3 Mo (×2); H to 1 Mo; C to 1 Mo; C to 2 Mo; O to 3 Mo"}, "top": {"eV_against_the_top_on_the_structures_mesh": 0.0, "parting_C7–H8_Å": 1.57, "forming_H8–O9_Å": 1.22, "bonded": "C to 3 Mo (×2); H to 1 Mo (×2); C to 1 Mo (×2); O to 3 Mo"}, "after": {"eV_against_the_top_on_the_structures_mesh": -0.53, "parting_C7–H8_Å": 3.23, "forming_H8–O9_Å": 0.97, "bonded": "C to 3 Mo (×2); H to 1 Mo; C to 1 Mo (×2); O to 3 Mo"}}, "at_the_top": {"bonds_to_the_slab_Å": {"C1–Mo(s)": [2.2, 2.21, 2.28], "H2–Mo(s)": [2.08], "C3–Mo(s)": [2.34], "C5–Mo(s)": [2.48], "C7–Mo(s)": [2.1, 2.2, 2.22], "H8–Mo(s)": [1.97], "O9–Mo(s)": [2.08, 2.14, 2.25]}, "own_bonds_Å": {"C1–H2": 1.15, "C1–C3": 1.43, "C3–H4": 1.1, "C3–C5": 1.45, "C5–H6": 1.1, "C5–C7": 1.43, "H8–O9": 1.22}, "bader_charge_e": -2.4, "bader_charges_e": {"C1": -0.66, "H2": -0.01, "C3": -0.14, "H4": 0.04, "C5": -0.11, "H6": 0.04, "C7": -0.87, "H8": 0.41, "O9": -1.11}, "work_function_eV": {"clean": 4.84, "with_it": 4.51}, "d_band_centre_of_the_bonded_atoms_when_clean_eV": -0.21, "largest_move_of_a_slab_atom_Å": 0.19, "wavenumbers_cm-1": "1432i 197 230 274 306 326 344 372 438 460 483 502 623 716 757 821 884 984 1116 1169 1207 1342 1351 1510 2509 2998 3027", "structure_Å": "C1 0.00 0.00 1.56; H2 0.02 -1.04 2.05; C3 0.72 0.98 2.33; H4 1.43 0.70 3.11; C5 0.30 2.35 2.22; H6 0.75 3.07 2.91; C7 -0.85 2.66 1.43; H8 -1.37 4.12 1.75; O9 -1.72 5.24 1.42; Mo(s) -1.33 0.95 0.09; Mo(s) -0.28 -1.62 0.08; Mo(s) 1.58 0.86 0.16; Mo(s) 0.65 3.40 -0.01; Mo(s) -2.24 3.49 0.09; Mo(s) -3.12 6.11 0.06; Mo(s) -0.31 6.01 0.09"}}, "run_times": ["a search for a fragment's poses with the learned potential PET-MAD (72 atoms): 321 s on 16 vCPUs (AMD EPYC).", "a search for a step's saddles with the learned potential PET-MAD (73 atoms): 1,281 s on 16 vCPUs (AMD EPYC).", "rev-vdW-DF2 search for a saddle and its ends in our DFT code, with the learned potential PET-MAD choosing the steps (73 atoms): 1,019 s on 16 vCPUs (AMD EPYC).", "rev-vdW-DF2 relaxation of a slab in our DFT code (64 atoms): 29 s on 16 vCPUs (AMD EPYC).", "rev-vdW-DF2 single point on a slab in our DFT code, with a search for lower electronic states, 3 runs (64 to 73 atoms): 19 to 439 s each on 16 vCPUs (AMD EPYC).", "r²SCAN+rVV10 single point on a slab in our DFT code, with a search for lower electronic states, 2 runs (64 to 73 atoms): 123 to 230 s each on 16 vCPUs (AMD EPYC).", "optB88-vdW single point on a slab in our DFT code, with a search for lower electronic states, 2 runs (64 to 73 atoms): 37 to 74 s each on 16 vCPUs (AMD EPYC).", "RPBE single point on a slab in our DFT code, with a search for lower electronic states, 2 runs (64 to 73 atoms): 32 to 68 s each on 16 vCPUs (AMD EPYC).", "searches for saddles and their ends with a learned potential, and not DFT (73 atoms): 10 s on one shared H100.", "rev-vdW-DF2 force constants of an adsorbate by finite differences in our DFT code, 2 runs (73 atoms): 451 to 592 s each on 16 vCPUs (AMD EPYC)."]}